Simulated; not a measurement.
{"property": "hyperfine couplings of a paramagnetic defect, as ESR and ENDOR would see them", "host": "bixbyite In₂O₃", "formula": "In2O3", "defect": "Zn on a site of In next to an interstitial H", "symbol": "Zn_In–H_i", "charge": 1, "spin_S": "1/2", "lies_on": "site 2 of In's 2 kinds (6 O at a mean 2.19 Å in the crystal)", "method": "Every coupling is calculated by DFT, and not measured, in the plane-wave PAW program VASP 6.6.1 (a patched build), with the tensors as in Szász, Hornos, Marsman and Gali (Phys. Rev. B 88, 075202). Each is under its method's name: the screened hybrid HSE06; DD-PBE0, an unscreened hybrid with a share of 1/ε∞ = 0.232 of exact exchange (with ε∞ from r²SCAN in our DFT code); the meta-GGA r²SCAN; or the GGA PBEsol. With less exact exchange a trapped carrier tends to spread further. The cell has 160 sites, on r²SCAN's lattice from our DFT code, with the Γ point alone, a cutoff of 400 eV and the PAW files H, In_d, O and Zn_GW. The starting structure and the spin came from an earlier search over sites, shapes and spins, in r²SCAN and HSE06 in our DFT code. HSE06 relaxed it at that spin, aiming at forces under 0.05 eV/Å. Each method was then made self-consistent at that one structure and spin, from HSE06's orbitals. The contact term includes VASP's perturbative term for the core's polarisation at O, which VASP finds with a GGA's potential in every method. It leaves out the frozen core's polarisation at In and Zn. The calculation is scalar-relativistic, with no spin–orbit coupling, and so has no g shift and no orbital term. It has no vibrations either. Nuclear spins, moments and abundances are from EasySpin's table, after Stone (IAEA INDC(NDS)-0658 and 0650). For Zn the quadrupole moment is from Stone's later table (INDC(NDS)-0833).", "lab_check": "For nuclei other than transition-metal guests' own, the method passed its check against 73 measured couplings of 45 centres: HSE06's median error in a coupling's size was 7%, with 65 within 30%. DD-PBE0's was 7%, r²SCAN's 10% and PBEsol's 19%. HSE06's median error in 16 measured quadrupole couplings' sizes was 8%, and 58 of 71 centres had the point group of their source's model. Signs weren't checked, and many of the measured values were read from abstracts or from others' tables. Another 8 measured centres have no finished calculation.", "known_error": "In tests in HSE06 on a few centres, the largest coupling of the atom with the most spin changed by up to 7% in a cell twice as large (5 centres, in SiC, AlN, Si₃N₄ and HfO₂), by up to 3% with a higher cutoff and finer grids (9 centres), and by under 1% when relaxed further (10). In the first two of those tests, weaker couplings changed by up to 11% and 6%. All of those were at the Γ point. For five more centres in smaller cells of InGaZnO₄, In₂O₃ and ZnO, three of them at a mean-value point, the higher cutoff and finer grids changed none by over 4%. In narrower gaps the spin reaches further, and the errors are larger: for Se⁺ in Si, in PBEsol, 512 sites on a mesh changed the nearest Si's coupling by about 20%, and a weaker one by over a factor of two. Each PAW file was tested on a few small radicals or free ions, against all-electron X2C in PySCF in the same functional, with the coupling's operator by our own code. Each isotope below has VASP's error in a for the worst test with s-like spin, and for the worst with pure p or d spin, whose a comes from polarisation alone, where there was such a test. Those errors are percentages of the all-electron HSE06 value, and a positive one lies on the side away from zero. With p or d spin, much of r²SCAN's and PBEsol's difference from HSE06 in a is this error in the core's treatment, so b and the atoms' spins compare the functionals more fairly. The field gradients weren't tested in that way. Quadrupole couplings of B, Zn, Ga, Ge and In may be somewhat off. Searching 61 defects again, with three times the random moves, found a lower state at 7 of their 183 stable charges (4%).", "definitions": "Couplings are for H = S·A·I, with the state's whole spin S, and include the sign of the isotope's magnetic moment. The isotropic part a is the contact term. The axial part b is half of the dipolar principal value of largest size, so an axial tensor has a + 2b along its axis and a − b across it. At g = 2, 28.0 MHz splits a line by 1 mT. Vzz is the electric field gradient's principal value of largest size, and η is |Vxx − Vyy|/|Vzz|. In the methods other than HSE06, b and Vzz are from the principal values whose axes lie nearest to HSE06's. An atom's spin is the net spin, in electrons, of all the space that is nearer to it than to any other atom, so a vacancy's is shared among its neighbours. The parts by angular momentum are those within its PAW sphere, which misses much of a diffuse orbital and can take in some of a neighbour's. Places are in Å from the defect's middle. They and the axes are in the Cartesian frame of the primitive cell below. A small v is a vacancy.", "structure_in_HSE06": {"in_words": "One H lies between the sites, with 1 O at 0.98 Å. One Zn lies on a 6-fold site of In, with 4 O at 1.97 to 2.12 Å. Those two atoms are 3.75 Å apart.", "atoms_as_element_x_y_z_spin": ["H 1.20 -0.91 1.12 0.00", "Zn -1.20 0.91 -1.12 0.00", "O 0.52 -0.51 0.53 0.00", "O 2.44 -0.29 2.25 0.00", "O -0.19 -0.24 -2.36 0.00", "O -2.20 2.06 -2.36 0.03", "O -2.42 -0.51 -0.15 0.03", "O 0.04 2.33 -0.15 0.02", "In 1.35 1.37 1.32 0.00", "O 2.54 -2.61 -0.11 0.00", "O 0.15 -2.60 2.70 0.00", "In -1.25 -1.67 1.27 0.00", "In 1.03 -1.71 -1.32 0.00", "O -2.82 2.22 0.44 0.81", "In 3.92 -1.64 1.31 0.00", "O -0.23 -3.06 -0.07 0.00", "In 1.69 -1.65 3.86 0.00", "In 1.35 -3.85 1.30 0.00"]}, "spin_on_all_atoms_by_element": {"HSE06": {"H": 0.0, "In": -0.03, "O": 1.02, "Zn": 0.0}, "DD-PBE0": {"H": 0.0, "In": -0.02, "O": 1.02, "Zn": 0.0}, "r²SCAN": {"H": 0.0, "In": -0.03, "O": 1.01, "Zn": 0.01}, "PBEsol": {"H": 0.0, "In": -0.02, "O": 1.0, "Zn": 0.02}}, "isotopes": {"⁶⁷Zn": {"I": "5/2", "γ/2π_MHz/T": 2.669, "Q_barn": 0.122, "natural_abundance_percent": 4.1, "tests_on_radicals": {"with s-like spin": {"all_electron_a_in_HSE06_MHz": 577, "VASP's_error_percent": {"HSE06": -2, "r²SCAN": -1, "PBEsol": 0}}, "VASP's_error_in_b_in_HSE06_percent": 3}}, "¹H": {"I": "1/2", "γ/2π_MHz/T": 42.577, "natural_abundance_percent": 99.9885, "tests_on_radicals": {"with s-like spin": {"all_electron_a_in_HSE06_MHz": 1440, "VASP's_error_percent": {"HSE06": 0, "r²SCAN": 1, "PBEsol": 0}}}}, "¹⁷O": {"I": "5/2", "γ/2π_MHz/T": -5.774, "Q_barn": -0.0256, "natural_abundance_percent": 0.038, "tests_on_radicals": {"with s-like spin": {"all_electron_a_in_HSE06_MHz": -275, "VASP's_error_percent": {"HSE06": 3, "r²SCAN": 15, "PBEsol": 6}}, "with pure p spin": {"all_electron_a_in_HSE06_MHz": -58.8, "VASP's_error_percent": {"HSE06": 5, "r²SCAN": 69, "PBEsol": 19}}, "VASP's_error_in_b_in_HSE06_percent": 2}}, "¹¹⁵In": {"I": "9/2", "γ/2π_MHz/T": 9.386, "Q_barn": 0.77, "natural_abundance_percent": 95.71, "tests_on_radicals": {"with s-like spin": {"all_electron_a_in_HSE06_MHz": 3007, "VASP's_error_percent": {"HSE06": -3, "r²SCAN": 0, "PBEsol": 1}}, "with pure p spin": {"all_electron_a_in_HSE06_MHz": -489, "VASP's_error_percent": {"HSE06": -3, "r²SCAN": 2, "PBEsol": -2}}, "VASP's_error_in_b_in_HSE06_percent": 0}}}, "about_the_shells": "No symmetry was imposed on the runs. The approximate point group has those of the crystal's operations that keep the nearby atoms within 0.07 Å (0.2 Å in a flexible network, if its bonds match), and the main spins and their couplings within 15%, in HSE06 or on a mesh if one was run. Spins and tensors are averaged over it, since the supercell and its k-point often have less symmetry than the defect. Where they split like nuclei by more than that, the group found is too low. A shell is the nuclei of one element that lie about as far from the defect's middle and whose principal values match within about 5% of the largest, by symmetry or by chance. Its values are their mean, and its place, neighbours and axis are those of one of them. Only the defect's own atoms, those with the most spin and the most strongly coupled are given, and none that lies nearly as close to the defect's image in the next cell. The values are for one frozen structure, whose spin can be gathered on fewer atoms than ESR finds. A real centre that hops or tunnels between like distortions shows their average, and one on another of the host's sites may differ.", "approximate_point_group": "C1", "shells": [{"nucleus": "⁶⁷Zn", "count": 1, "role": "the defect's own", "place_Å": "-1.20 0.91 -1.12", "from_the_nearest_atom_with_the_most_spin_Å": 2.61, "neighbours": "4 O at 1.97 to 2.12 Å", "spin_on_each_atom": {"HSE06": 0.002, "DD-PBE0": 0.003, "r²SCAN": 0.012, "PBEsol": 0.021}, "spin_in_its_sphere_in_HSE06": {"s": -0.005, "p": -0.005, "d": 0.013}, "isotropic_a_MHz": {"HSE06": -20.3, "DD-PBE0": -20.3, "r²SCAN": -21.7, "PBEsol": -14.7}, "axial_b_MHz": {"HSE06": 1.38, "DD-PBE0": 1.44, "r²SCAN": 2.43, "PBEsol": 3.04}, "principal_values_in_HSE06_MHz": [-22.2, -21.3, -17.6], "axis_of_b_in_HSE06": "-0.56 0.50 0.66", "quadrupole_coupling_eQVzz/h_MHz": {"HSE06": -8.56, "DD-PBE0": -8.55, "r²SCAN": -7.95, "PBEsol": -7.46}, "η_in_HSE06": 0.45}, {"nucleus": "¹H", "count": 1, "role": "the defect's own", "place_Å": "1.20 -0.91 1.12", "from_the_nearest_atom_with_the_most_spin_Å": 5.14, "neighbours": "1 O at 0.98 Å", "spin_on_each_atom": {"HSE06": 0.0, "DD-PBE0": 0.0, "r²SCAN": 0.0, "PBEsol": 0.0}, "isotropic_a_MHz": {"HSE06": -0.07, "DD-PBE0": -0.08, "r²SCAN": -0.1, "PBEsol": -0.07}, "axial_b_MHz": {"HSE06": 0.55, "DD-PBE0": 0.54, "r²SCAN": 0.49, "PBEsol": 0.43}, "principal_values_in_HSE06_MHz": [1.02, -0.62, -0.62], "axis_of_b_in_HSE06": "0.77 -0.62 0.17"}, {"nucleus": "¹⁷O", "count": 1, "role": "the one with the most spin in HSE06", "place_Å": "-2.82 2.22 0.44", "neighbours": "3 In at 2.16 to 2.27 Å", "spin_on_each_atom": {"HSE06": 0.814, "DD-PBE0": 0.805, "r²SCAN": 0.686, "PBEsol": 0.54}, "spin_in_its_sphere_in_HSE06": {"s": 0.012, "p": 0.66}, "isotropic_a_MHz": {"HSE06": -46.9, "DD-PBE0": -45.2, "r²SCAN": -84.6, "PBEsol": -22.7}, "core's_part_of_a_in_HSE06_MHz": 105, "axial_b_MHz": {"HSE06": -121, "DD-PBE0": -120, "r²SCAN": -104, "PBEsol": -79.6}, "principal_values_in_HSE06_MHz": [-289, 74.6, 74.0], "axis_of_b_in_HSE06": "0.65 -0.45 -0.61", "quadrupole_coupling_eQVzz/h_MHz": {"HSE06": -13.0, "DD-PBE0": -12.8, "r²SCAN": -10.3, "PBEsol": -6.84}, "η_in_HSE06": 0.07}, {"nucleus": "¹¹⁵In", "count": 1, "place_Å": "-3.74 0.47 1.33", "from_the_nearest_atom_with_the_most_spin_Å": 2.16, "neighbours": "6 O at 2.14 to 2.21 Å", "spin_on_each_atom": {"HSE06": -0.009, "DD-PBE0": -0.009, "r²SCAN": -0.009, "PBEsol": -0.007}, "spin_in_its_sphere_in_HSE06": {"s": -0.005, "p": -0.007, "d": -0.001}, "isotropic_a_MHz": {"HSE06": -122, "DD-PBE0": -121, "r²SCAN": -121, "PBEsol": -108}, "axial_b_MHz": {"HSE06": -3.31, "DD-PBE0": -3.31, "r²SCAN": -3.29, "PBEsol": -2.19}, "principal_values_in_HSE06_MHz": [-129, -120, -117], "axis_of_b_in_HSE06": "0.07 1.00 -0.07", "quadrupole_coupling_eQVzz/h_MHz": {"HSE06": -85.9, "DD-PBE0": -85.5, "r²SCAN": -79.0, "PBEsol": -82.0}, "η_in_HSE06": 0.25}, {"nucleus": "¹¹⁵In", "count": 1, "place_Å": "-1.15 3.49 1.28", "from_the_nearest_atom_with_the_most_spin_Å": 2.26, "neighbours": "6 O at 2.15 to 2.26 Å", "spin_on_each_atom": {"HSE06": -0.005, "DD-PBE0": -0.005, "r²SCAN": -0.005, "PBEsol": -0.004}, "spin_in_its_sphere_in_HSE06": {"s": -0.003, "p": -0.004, "d": -0.001}, "isotropic_a_MHz": {"HSE06": -58.9, "DD-PBE0": -57.9, "r²SCAN": -59.4, "PBEsol": -61.5}, "axial_b_MHz": {"HSE06": -1.92, "DD-PBE0": -1.88, "r²SCAN": -1.95, "PBEsol": -1.55}, "principal_values_in_HSE06_MHz": [-62.7, -58.0, -56.0], "axis_of_b_in_HSE06": "0.70 0.66 0.26", "quadrupole_coupling_eQVzz/h_MHz": {"HSE06": 171, "DD-PBE0": 170, "r²SCAN": 156, "PBEsol": 157}, "η_in_HSE06": 0.3}, {"nucleus": "¹¹⁵In", "count": 1, "place_Å": "-3.42 3.53 -1.32", "from_the_nearest_atom_with_the_most_spin_Å": 2.27, "neighbours": "6 O at 2.12 to 2.27 Å", "spin_on_each_atom": {"HSE06": -0.005, "DD-PBE0": -0.005, "r²SCAN": -0.005, "PBEsol": -0.004}, "spin_in_its_sphere_in_HSE06": {"s": -0.002, "p": -0.005, "d": -0.001}, "isotropic_a_MHz": {"HSE06": -51.1, "DD-PBE0": -50.2, "r²SCAN": -49.4, "PBEsol": -51.0}, "axial_b_MHz": {"HSE06": -2.15, "DD-PBE0": -2.11, "r²SCAN": -2.13, "PBEsol": -1.69}, "principal_values_in_HSE06_MHz": [-55.4, -50.0, -48.0], "axis_of_b_in_HSE06": "-0.29 0.73 -0.62", "quadrupole_coupling_eQVzz/h_MHz": {"HSE06": 190, "DD-PBE0": 189, "r²SCAN": 170, "PBEsol": 159}, "η_in_HSE06": 0.48}, {"nucleus": "¹¹⁵In", "count": 1, "place_Å": "-6.27 0.90 3.50", "from_the_nearest_atom_with_the_most_spin_Å": 4.79, "neighbours": "6 O at 2.13 to 2.29 Å", "spin_on_each_atom": {"HSE06": 0.0, "DD-PBE0": 0.0, "r²SCAN": 0.0, "PBEsol": 0.002}, "spin_in_its_sphere_in_HSE06": {"s": -0.002, "d": 0.002}, "isotropic_a_MHz": {"HSE06": -45.5, "DD-PBE0": -45.9, "r²SCAN": -69.0, "PBEsol": -65.7}, "axial_b_MHz": {"HSE06": 1.46, "DD-PBE0": 1.56, "r²SCAN": 2.05, "PBEsol": 2.82}, "principal_values_in_HSE06_MHz": [-47.1, -46.9, -42.6], "axis_of_b_in_HSE06": "-0.61 -0.49 0.63", "quadrupole_coupling_eQVzz/h_MHz": {"HSE06": -96.8, "DD-PBE0": -96.7, "r²SCAN": -92.5, "PBEsol": -94.1}, "η_in_HSE06": 0.97}, {"nucleus": "¹⁷O", "count": 1, "place_Å": "-4.79 2.10 2.23", "from_the_nearest_atom_with_the_most_spin_Å": 2.66, "neighbours": "4 In at 2.14 to 2.29 Å", "spin_on_each_atom": {"HSE06": 0.089, "DD-PBE0": 0.093, "r²SCAN": 0.125, "PBEsol": 0.142}, "spin_in_its_sphere_in_HSE06": {"s": 0.002, "p": 0.083}, "isotropic_a_MHz": {"HSE06": -12.4, "DD-PBE0": -11.9, "r²SCAN": -18.2, "PBEsol": -7.17}, "core's_part_of_a_in_HSE06_MHz": 13.7, "axial_b_MHz": {"HSE06": -15.9, "DD-PBE0": -16.5, "r²SCAN": -21.2, "PBEsol": -22.6}, "principal_values_in_HSE06_MHz": [-44.3, 3.7, 3.28], "axis_of_b_in_HSE06": "0.72 0.14 -0.67", "quadrupole_coupling_eQVzz/h_MHz": {"HSE06": -1.33, "DD-PBE0": -1.35, "r²SCAN": -1.45, "PBEsol": -1.52}, "η_in_HSE06": 0.33}], "agreement_between_methods": {"about": "Each is against HSE06. The overlap is 1 − Σ|s − s′|/Σ(|s| + |s′|) over all atoms, and is 1 where their spins are the same. The counts and the mean are over the shells above that have a principal value of 5 MHz or more in HSE06, and the mean is of the changes' sizes, in the principal value whose axis lies nearest to that of HSE06's largest. DD-PBE0 has nearly HSE06's share of exact exchange in this host, so their agreement is little test.", "DD-PBE0": {"overlap_of_the_atoms'_spins": 0.99, "shells_with_the_same_sign_of_a": "7 of 7", "same_strongest_shell": true, "mean_change_in_the_largest_principal_value_percent": 1}, "r²SCAN": {"overlap_of_the_atoms'_spins": 0.88, "shells_with_the_same_sign_of_a": "7 of 7", "same_strongest_shell": true, "mean_change_in_the_largest_principal_value_percent": 15}, "PBEsol": {"overlap_of_the_atoms'_spins": 0.74, "shells_with_the_same_sign_of_a": "7 of 7", "same_strongest_shell": true, "mean_change_in_the_largest_principal_value_percent": 19}}, "host_crystal": {"space_group": "Ia-3", "primitive_cell_Å": ["5.0785 5.0785 5.0785", "5.0785 -5.0785 -5.0785", "-5.0785 5.0785 -5.0785"], "supercell_matrix": [[-1, 1, 0], [-1, -1, -2], [-1, -2, -1]], "nearest_image_Å": 14.4}, "run_times": ["a rough start in PBEsol or PBEsol+U, an HSE06 relaxation, and the couplings in HSE06 and then in the three other methods, in VASP (161 atoms): 5,314 s on 32 vCPUs (Intel Xeon)."]}